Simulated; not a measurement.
{"formula": "Mn7C3", "space_group": "Pnma", "property": "vacancy", "of": {"defect": "C vacancy", "site": ["C", "8d", 0.0475, 0.0262, 0.86], "charge": 0}, "method": {"name": "r²SCAN supercell, relaxed in a fixed cell", "program": "dft", "known_error": "In 25 pure metals the vacancy's energy was 0.3 eV from the measured one on average and up to 1.1 eV off; no alloy or metallic compound was checked, and of magnetic compounds only two oxides, whose O vacancies were 0.3 and 0.9 eV too high."}, "notes": ["It is in an antiferromagnetic supercell of 80 atoms that repeats every 8.5 Å.", "In the compound the chemical potential of C is at most its element's, and wherever it is lower, the vacancy costs less by as much.", "An element's sites are numbered in the order in which the structure lists them.", "The remaining notes are on the crystal's structure and ground state.", "r²SCAN can give a metal moments that are too large, or that the real one lacks, and can choose the wrong order.", "r²SCAN's large moments on Mn made several metals' volumes over 5% too large in our tests."], "caution": "The crystal's structure or ground state is in some doubt; see the notes after the results.", "structure": {"cell": {"a": 4.76, "b": 7.096, "c": 12.116}, "sites": [["Mn", "4c", 0.0843, 0.25, 0.1271], ["Mn", "4c", 0.2825, 0.25, 0.6943], ["Mn", "4c", 0.2703, 0.25, 0.9117], ["Mn", "8d", 0.0659, 0.0643, 0.307], ["Mn", "8d", 0.2505, 0.564, 0.0155], ["C", "4c", 0.468, 0.25, 0.0623], ["C", "8d", 0.0475, 0.0262, 0.86]], "relaxed_in": "r²SCAN", "starting_structure": "a measured one from the Crystallography Open Database"}, "values": {"formation_energy_with_its_atom_put_in_its_element_eV": 0.5, "the_same_with_no_atom_moved_eV": 0.65, "element_as": "graphite (space group P6_3/mmc)", "change_of_net_moment_muB": 0.3}, "ground_state": {"method": "r²SCAN", "program": "dft", "energy_above_hull_meV_per_atom": 86, "magnetic_order": "antiferromagnetic"}, "notes_on_the_results": {"notes": ["Of the sites that DFT relaxed, the cheapest is C2.", "Relaxing moves the nearest atoms: 7 Mn by between 0.04 Å inwards and 0.07 Å outwards.", "One C lies 7.3 Å away, about as far as the supercell reaches, yet its bond to one Mn, which is 6.0 Å from the defect, goes from 2.21 to 2.32 Å. So the distortion may be that of the defect and its copies together, and a lone one's may differ. A learned potential (PET-OMat) gave DFT its first guesses, and found no other low minimum by pushing the atoms around this vacancy. Also relaxed: C1, 0.01 eV higher (its largest move is Mn's 0.12 Å).", "The remaining notes are on the crystal's structure and ground state.", "Its volume ends 8% larger than in the measured structure from which it began, which is beyond the usual error."]}, "run_times": {"this_property": ["The learned potential PET-OMat, relaxations of a supercell with a vacancy (79 atoms, 2 defect positions): 48 s on 16 vCPUs (Intel Xeon).", "r²SCAN relaxation in a fixed cell, 3 runs (24 k-points, spin-polarised): from 2.9 min (79 atoms, 5 steps) to 9.1 min (80 atoms, 10 steps) on 16 vCPUs (AMD EPYC), summing to 19 min.", "r²SCAN single point, 4 runs (spin-polarised): from 42 s (40 atoms, 48 k-points) to 6.3 min (40 atoms, 384 k-points) on 16 vCPUs, summing to 12 min.", "r²SCAN single point, 2 runs (79 atoms, 192 k-points, spin-polarised): 5.9 to 17 min each on 32 vCPUs.", "Together these used 21 vCPU-hours.", "Its runs, timed or not, include those on the perfect crystal, but not any shared ones behind its element's energy."]}}